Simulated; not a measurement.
{"formula": "Sr2Pt4CuSn3", "space_group": "P-4m2", "property": "plasma frequency and Fermi velocity", "method": {"name": "r²SCAN", "program": "The DFT code and BoltzTraP2 26.3.1", "known_error": "In our tests on 28 metals, its plasma frequencies missed the measured ones by 13% in the median and were mostly too high, most of all in the magnets Fe and FeSn, at 1.7 and 2.6 times the measured."}, "notes": ["BoltzTraP2 interpolated the bands from 234 irreducible k-points. The sums over the Fermi surface are at 300 K, without spin–orbit coupling. The plasma frequency is Drude's, unscreened. All electrons are taken to have one mean free path λ, which isn't calculated. Correlations that make electrons heavier are left out."], "values": {"plasma_frequency_eV": 4.65, "rms_fermi_velocity_1e5_m_per_s": 6.35, "resistivity_times_mean_free_path_1e-16_ohm_m2": 14.8, "lowest_plasma_frequency_eV": 3.51, "highest_plasma_frequency_eV": 5.12, "resistivity_times_mean_free_path_along_best_axis_1e-16_ohm_m2": 12.0, "resistivity_times_mean_free_path_along_worst_axis_1e-16_ohm_m2": 27.2}, "structure": {"cell": {"a": 4.539, "c": 10.741}, "sites": [["Sr", "2g", 0, 0.5, 0.2563], ["Pt", "1a", 0, 0, 0], ["Pt", "1b", 0.5, 0.5, 0], ["Pt", "2g", 0, 0.5, 0.6256], ["Cu", "1c", 0.5, 0.5, 0.5], ["Sn", "1d", 0, 0, 0.5], ["Sn", "2g", 0, 0.5, 0.8706]], "relaxed_in": "r²SCAN", "starting_structure": "a calculated one from the Alexandria database"}, "ground_state": {"method": "r²SCAN", "program": "dft", "energy_above_hull_meV_per_atom": 44, "magnetic_order": "none"}, "notes_on_the_results": {"notes": ["The plasma frequency is 5.12 eV in the ab plane and 3.51 along c, with a root mean square of 4.65. On their own k-mesh, these sums have 0.45 states per eV and atom at the Fermi level.", "The resistivity times λ is 12.0 × 10⁻¹⁶ Ω m² in the ab plane and 27.2 along c, with a harmonic mean of 14.8."]}, "run_times": {"this_property": ["r²SCAN single point with band energies (10 atoms, 196 k-points, bands at 42 k-points): 31 s on 4 vCPUs (AMD EPYC).", "r²SCAN single point with band energies, 4 runs (10 atoms, 196 k-points): from 17 s (bands at 105 k-points) to 46 s (bands at 320 k-points) on 16 vCPUs (AMD EPYC), summing to 2.2 min.", "BoltzTraP2, band interpolation and Boltzmann transport, 3 runs (10 atoms, 8 bands): from 5 s (42 irreducible k-points) to 7 s (234 irreducible k-points) on 4 vCPUs (AMD EPYC), summing to 17 s.", "Together these used 39 vCPU-minutes."]}}